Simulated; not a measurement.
{"material": "amorphous SiO₂/largely crystalline HfO₂ with an oxide layer of 50% Li and 50% Ti", "family": "dipole layers between amorphous silica and largely crystalline hafnia", "design": {"dopant": "Li", "codopant": "Ti", "share": 50}, "added_cations_1e14_per_cm2": {"Li": 3.63, "Ti": 3.63}, "method": "Learned potentials made this structure. NEP89 quenched the two films, and PET-MAD relaxed them, and then, with every mass set to 25 u, melted the middle of the stack at 5000 K, held it at 3200 K for 4.5 ps, cooled it to 1400 K in 9 ps and then to 100 K, and relaxed it. r²SCAN at 500 eV (PAW, Γ point, dipole correction) then relaxed it for up to 12 steps, towards 0.12 eV/Å. Atoms tagged 0 stayed where the potentials put them, and those tagged 2 moved as one body. The undoped stacks' and crystalline oxides' values were calculated beforehand in the DFT code, with the same PAW files. A threshold shift is the vacuum step of a blank, which is the same stack with a layer of HfO₂, less this stack's.", "check_against_measurements": "This method missed its check: for six elements, differences between mean shifts were 0.32 V off, where 0.25 was allowed and predicting no change gives 0.44. That supports a large change's direction, and not its size. The other quantities are unchecked. No measured shift was compared for Li. Measured with Ti alone, in other stacks: about +0.25 V for 1 nm of its oxide (Maeng et al., Applied Physics Letters 96, 082905, 2010).", "limits": "There is no silicon channel, gate metal or fixed charge, and the layer was put at the interface by hand. The potentials have no explicit long-range electrostatics. PET-MAD's energies favour large dipoles more than r²SCAN's do, so it probably exaggerates differences between layers. The slab's free faces can set its gap. The melt's height is fixed by an assumed volume for each oxide, which the added thickness mostly repeats.", "note": "This is one small glass. Its step scatters from glass to glass by 0.6 to 1.2 V, depending on the layer, so only the mean of many is a prediction. A state's shares are as the DFT code divides it among the atoms, and another division would give other shares.", "zero_of_the_shifts": "The blank only adds HfO₂ to HfO₂, which should shift nothing, yet its vacuum step lies 0.26 ± 0.05 V from that of the stack with no layer, for an unknown cause. So the zero of these shifts is unsure by about that much, and those from the blank were mostly more negative than the measured ones.", "threshold_shift_of_all_cells_V": {"mean": -0.652, "standard_error": 0.075, "cells": 128, "mean_from_the_stack_with_no_layer": -0.387}, "r2SCAN": {"vacuum_step_hafnia_less_silica_eV": -1.784, "slab_gap_eV": 2.832, "highest_filled_state_shares": {"O": 0.94, "Si": 0.04, "Hf": 0.0, "Li": 0.01, "Ti": 0.0}, "lowest_empty_state_shares": {"O": 0.19, "Si": 0.0, "Hf": 0.04, "Li": 0.0, "Ti": 0.76}, "threshold_shift_V": 0.402, "largest_force_left_eV_per_angstrom": 0.088, "dopants": {"Li": {"effective_coordination_number": 3.32, "oxygen_bond_angstrom": 2.003, "share_of_its_oxygens_on_Si": 0.73, "share_of_its_oxygens_on_Hf": 0.47}, "Ti": {"effective_coordination_number": 4.34, "oxygen_bond_angstrom": 1.866, "share_of_its_oxygens_on_Si": 0.18, "share_of_its_oxygens_on_Hf": 0.76}}, "Si_O_Si_bridges": 44, "oxygens_on_one_Si": 8, "O_O_bonds": 0}, "structure_from_the_learned_potentials": {"cell_angstrom": [10.5, 10.5, 28.0], "elements": "O O O O O O O O Si O Si O O O Si O Si O O Si O Si O O Si Si Si O O O Si O O O Si O Si O O O Si O O O O O O O O Si Si Si Si O Si O O O O Si O O Si O Si O Si O O O Si Si Hf O O Hf Hf O O O O Hf O O O O O Hf O Hf O O O O Hf O O Hf O Hf O Hf O O O O O O Hf O O O O Hf Hf Hf O Hf O O Hf O O O Hf O Hf O O O Hf Hf O O Hf O Hf O O O Hf O Hf O O Li Ti O Ti O O Li O Ti Ti Li Li O O O O O", "tags": "001010101101101100101000000111100101010101101000101000101111001110101011212122221212212111121121211212122211222212112122112122122122112111121211111111111111111111", "positions_angstrom": [[5.346, 7.885, 5.5], [6.791, 5.822, 5.9], [9.452, 9.626, 13.424], [0.037, 2.566, 6.716], [4.867, 4.481, 10.782], [3.437, 4.273, 8.135], [2.239, 5.913, 13.944], [1.665, 0.792, 5.748], [2.551, 8.023, 10.442], [5.899, 0.159, 10.057], [1.586, 2.216, 6.51], [7.119, 5.022, 9.69], [1.909, 9.36, 11.095], [2.336, 8.826, 7.246], [6.686, 1.329, 9.173], [1.502, 3.851, 9.312], [7.77, 0.373, 6.348], [4.191, 5.452, 5.876], [5.598, 2.392, 8.702], [1.474, 7.513, 7.722], [6.121, 1.43, 12.346], [8.383, 5.905, 6.17], [7.542, 0.557, 7.944], [5.347, 9.317, 7.696], [9.937, 8.491, 5.96], [5.214, 8.133, 8.811], [2.143, 9.734, 5.885], [7.097, 3.89, 12.086], [6.293, 9.144, 12.147], [3.968, 8.339, 9.775], [2.563, 10.055, 12.417], [5.153, 6.782, 7.895], [8.458, 3.424, 8.035], [4.057, 10.494, 12.029], [2.932, 2.97, 8.95], [2.547, 9.29, 13.836], [5.375, 6.476, 6.298], [8.512, 7.849, 11.654], [8.534, 5.994, 7.795], [0.561, 2.834, 11.44], [9.028, 3.075, 6.537], [8.541, 7.587, 14.43], [9.66, 4.767, 10.009], [8.937, 9.77, 6.049], [1.036, 5.267, 11.634], [9.098, 7.178, 5.423], [3.725, 9.862, 5.444], [1.899, 6.135, 6.943], [7.76, 1.897, 10.397], [8.52, 4.809, 8.905], [6.916, 7.868, 11.334], [2.922, 4.879, 6.704], [5.168, 9.394, 6.068], [10.449, 7.977, 7.414], [9.327, 8.05, 13.048], [0.84, 8.941, 5.181], [6.538, 7.995, 9.754], [1.674, 0.918, 12.541], [0.289, 7.383, 12.903], [2.057, 2.347, 11.847], [6.382, 10.398, 5.634], [2.355, 1.893, 7.896], [0.56, 4.209, 10.541], [3.079, 2.304, 10.499], [7.483, 2.312, 11.966], [8.192, 1.866, 5.84], [5.612, 0.036, 11.637], [2.261, 3.598, 5.912], [1.62, 7.333, 9.317], [8.988, 4.465, 5.685], [1.557, 6.43, 12.598], [6.315, 4.973, 11.137], [3.898, 2.364, 22.394], [1.433, 7.68, 19.13], [2.609, 4.117, 22.764], [8.676, 9.522, 15.347], [1.233, 4.116, 21.294], [0.111, 9.367, 20.998], [7.89, 5.86, 20.804], [7.885, 9.361, 20.803], [1.184, 3.923, 15.507], [3.895, 9.364, 22.395], [9.861, 0.695, 15.503], [5.364, 5.865, 20.996], [5.049, 7.614, 22.815], [4.49, 2.187, 17.076], [2.637, 9.365, 20.812], [5.673, 3.989, 16.815], [4.196, 4.401, 15.516], [0.347, 4.155, 17.388], [6.376, 6.434, 11.862], [7.855, 7.613, 22.756], [1.351, 0.221, 19.118], [4.003, 7.575, 18.529], [1.232, 7.617, 21.296], [7.142, 3.97, 15.311], [2.604, 0.615, 22.766], [3.085, 9.61, 18.772], [4.859, 9.762, 17.445], [3.901, 5.864, 22.392], [6.931, 0.553, 19.172], [6.484, 4.116, 21.289], [4.533, 0.336, 15.122], [10.295, 7.617, 22.819], [5.051, 4.115, 22.817], [2.607, 7.617, 22.768], [9.361, 2.83, 16.857], [9.473, 5.893, 17.138], [9.143, 9.364, 22.387], [2.64, 5.868, 20.811], [0.113, 2.367, 20.998], [5.359, 9.367, 20.999], [6.772, 4.048, 18.968], [9.145, 2.366, 22.388], [5.648, 7.779, 17.326], [0.524, 0.518, 17.242], [5.047, 0.616, 22.819], [3.13, 2.543, 18.66], [7.854, 0.617, 22.752], [10.294, 0.616, 22.816], [8.206, 2.267, 15.271], [1.592, 4.171, 19.142], [7.856, 4.118, 22.765], [9.259, 7.57, 19.006], [6.476, 0.616, 21.287], [7.887, 2.374, 20.804], [8.149, 9.425, 18.766], [0.116, 5.868, 21.003], [10.298, 4.114, 22.818], [1.524, 2.266, 17.461], [1.23, 0.616, 21.294], [9.145, 5.864, 22.39], [8.544, 2.058, 13.186], [1.454, 6.014, 17.266], [6.479, 7.616, 21.286], [10.109, 8.937, 16.858], [2.806, 5.947, 18.737], [4.5, 7.897, 15.648], [9.323, 0.585, 18.391], [2.639, 2.362, 20.812], [8.049, 5.76, 18.677], [5.361, 2.367, 20.998], [8.156, 2.384, 18.664], [9.325, 4.118, 18.975], [7.375, 8.9, 16.942], [5.384, 4.206, 8.917], [5.556, 0.735, 16.581], [2.754, 7.1, 11.733], [2.654, 4.269, 14.575], [2.862, 3.197, 12.968], [3.899, 0.806, 19.224], [10.138, 0.852, 13.125], [6.727, 7.666, 19.161], [3.51, 9.374, 15.419], [0.092, 7.376, 17.761], [7.857, 5.859, 15.304], [4.562, 3.028, 11.834], [6.558, 5.939, 17.11], [7.198, 0.473, 15.329], [2.238, 9.797, 16.825], [6.901, 2.193, 17.042], [4.078, 4.413, 18.337]]}, "structure_after_r2SCAN": {"cell_angstrom": [10.5, 10.5, 28.0], "elements": "O O O O O O O O Si O Si O O O Si O Si O O Si O Si O O Si Si Si O O O Si O O O Si O Si O O O Si O O O O O O O O Si Si Si Si O Si O O O O Si O O Si O Si O Si O O O Si Si Hf O O Hf Hf O O O O Hf O O O O O Hf O Hf O O O O Hf O O Hf O Hf O Hf O O O O O O Hf O O O O Hf Hf Hf O Hf O O Hf O O O Hf O Hf O O O Hf Hf O O Hf O Hf O O O Hf O Hf O O Li Ti O Ti O O Li O Ti Ti Li Li O O O O O", "tags": "001010101101101100101000000111100101010101101000101000101111001110101011212122221212212111121121211212122211222212112122112122122122112111121211111111111111111111", "positions_angstrom": [[5.346, 7.885, 5.5], [6.791, 5.822, 5.9], [9.478, 9.492, 13.14], [0.037, 2.566, 6.716], [4.853, 4.444, 10.733], [3.437, 4.273, 8.135], [2.294, 5.886, 13.892], [1.665, 0.792, 5.748], [2.562, 7.979, 10.397], [5.914, 0.114, 10.018], [1.586, 2.216, 6.51], [7.114, 5.015, 9.676], [1.899, 9.314, 11.02], [2.336, 8.826, 7.246], [6.648, 1.307, 9.126], [1.488, 3.816, 9.28], [7.77, 0.373, 6.348], [4.191, 5.452, 5.876], [5.543, 2.36, 8.682], [1.474, 7.513, 7.722], [6.139, 1.39, 12.283], [8.383, 5.905, 6.17], [7.542, 0.557, 7.944], [5.347, 9.317, 7.696], [9.937, 8.491, 5.96], [5.214, 8.133, 8.811], [2.143, 9.734, 5.885], [7.091, 3.847, 12.031], [6.384, 9.104, 12.104], [3.965, 8.349, 9.751], [2.591, 9.986, 12.326], [5.153, 6.782, 7.895], [8.458, 3.424, 8.035], [4.094, 10.4, 11.957], [2.932, 2.97, 8.95], [2.554, 9.133, 13.685], [5.375, 6.476, 6.298], [8.547, 7.681, 11.438], [8.534, 5.994, 7.795], [0.571, 2.744, 11.39], [9.028, 3.075, 6.537], [8.621, 7.421, 14.176], [9.657, 4.735, 10.025], [8.937, 9.77, 6.049], [1.138, 5.135, 11.614], [9.098, 7.178, 5.423], [3.725, 9.862, 5.444], [1.899, 6.135, 6.943], [7.739, 1.891, 10.298], [8.52, 4.809, 8.905], [6.934, 7.8, 11.273], [2.922, 4.879, 6.704], [5.168, 9.394, 6.068], [10.449, 7.977, 7.414], [9.389, 7.91, 12.8], [0.84, 8.941, 5.181], [6.542, 7.965, 9.717], [1.724, 0.853, 12.498], [0.367, 7.301, 12.703], [2.076, 2.276, 11.783], [6.382, 10.398, 5.634], [2.355, 1.893, 7.896], [0.558, 4.142, 10.518], [3.098, 2.253, 10.456], [7.481, 2.279, 11.856], [8.192, 1.866, 5.84], [5.653, -0.025, 11.594], [2.261, 3.598, 5.912], [1.615, 7.281, 9.304], [8.988, 4.465, 5.685], [1.649, 6.351, 12.51], [6.293, 4.944, 11.106], [3.999, 2.114, 22.059], [1.538, 7.434, 18.804], [2.71, 3.867, 22.429], [8.762, 9.339, 15.068], [1.334, 3.866, 20.96], [0.212, 9.117, 20.663], [7.991, 5.61, 20.469], [7.986, 9.111, 20.468], [1.207, 3.72, 15.216], [3.996, 9.114, 22.06], [9.954, 0.5, 15.216], [5.465, 5.615, 20.662], [5.15, 7.364, 22.481], [4.598, 1.962, 16.77], [2.738, 9.115, 20.477], [5.784, 3.767, 16.564], [4.254, 4.265, 15.356], [0.444, 3.93, 17.101], [6.345, 6.401, 11.842], [7.956, 7.363, 22.421], [1.458, -0.005, 18.805], [4.11, 7.329, 18.2], [1.333, 7.367, 20.961], [7.221, 3.758, 15.055], [2.705, 0.365, 22.431], [3.194, 9.365, 18.457], [4.935, 9.517, 17.099], [4.002, 5.614, 22.057], [7.042, 0.297, 18.84], [6.585, 3.866, 20.954], [4.637, 0.118, 14.816], [10.396, 7.367, 22.485], [5.152, 3.865, 22.482], [2.708, 7.367, 22.433], [9.465, 2.605, 16.586], [9.582, 5.661, 16.82], [9.244, 9.114, 22.052], [2.741, 5.618, 20.476], [0.214, 2.117, 20.663], [5.46, 9.117, 20.664], [6.874, 3.816, 18.639], [9.246, 2.116, 22.053], [5.757, 7.547, 17.002], [0.643, 0.292, 16.933], [5.148, 0.366, 22.484], [3.233, 2.296, 18.343], [7.954, 0.367, 22.417], [10.394, 0.366, 22.481], [8.295, 2.07, 15.025], [1.696, 3.928, 18.821], [7.957, 3.868, 22.43], [9.378, 7.321, 18.696], [6.577, 0.366, 20.952], [7.988, 2.124, 20.469], [8.284, 9.188, 18.443], [0.217, 5.618, 20.668], [10.399, 3.864, 22.483], [1.64, 2.032, 17.128], [1.331, 0.366, 20.959], [9.246, 5.614, 22.055], [8.622, 1.966, 12.973], [1.569, 5.772, 16.948], [6.58, 7.366, 20.951], [10.179, 8.73, 16.594], [2.92, 5.703, 18.416], [4.629, 7.651, 15.32], [9.436, 0.365, 18.086], [2.74, 2.112, 20.478], [8.157, 5.536, 18.352], [5.462, 2.117, 20.664], [8.27, 2.141, 18.359], [9.423, 3.897, 18.685], [7.464, 8.692, 16.639], [5.391, 4.192, 8.859], [5.66, 0.509, 16.267], [2.833, 7.031, 11.652], [2.716, 4.2, 14.415], [2.928, 3.126, 12.865], [4.008, 0.557, 18.889], [10.17, 0.722, 12.876], [6.841, 7.429, 18.834], [3.642, 9.141, 15.179], [0.201, 7.138, 17.437], [7.922, 5.65, 14.983], [4.578, 2.949, 11.73], [6.674, 5.722, 16.8], [7.287, 0.266, 15.037], [2.329, 9.541, 16.537], [7.003, 1.958, 16.76], [4.195, 4.165, 18.098]]}, "run_times": ["melt and quench of 2 cells with the learned potential PET-MAD, 64 runs (162 atoms): 2,114 to 5,623 s each on 4 vCPUs (AMD EPYC, Intel Xeon).", "r²SCAN relaxation, 128 runs (162 atoms): 72 to 1,006 s each on 16 vCPUs (AMD EPYC, Intel Xeon).", "HSE06 single point, 4 runs (162 atoms): 407 to 1,090 s each on 16 vCPUs (AMD EPYC, Intel Xeon)."]}